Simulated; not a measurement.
{"formula": "SrAu4Al8Si", "space_group": "P4mm", "property": "electric field gradients and quadrupole couplings", "method": {"name": "r²SCAN", "program": "dft", "known_error": "These runs use's own PAW data, which differ from the ground state's."}, "notes": ["The gradients are for atoms at rest. Vzz is the tensor's principal value of largest size. A coupling is the size of eQVzz/h, for the isotope's tabulated quadrupole moment Q (Stone, IAEA, INDC(NDS)-0833, 2021). A site's number counts its element's sites in the structure's order.", "Spin–orbit coupling is left out, which can move the gradients at and beside Au. In our tests it moved some heavy elements' by next to nothing, and Bi's in Bi₂Se₃ by over half."], "caution": "Some of these results are doubtful; see the notes after them.", "structure": {"cell": {"a": 4.277, "c": 14.438}, "sites": [["Sr", "1a", 0, 0, 0], ["Au", "1a", 0, 0, 0.2874], ["Au", "1a", 0, 0, 0.7009], ["Au", "1b", 0.5, 0.5, 0.4946], ["Au", "1b", 0.5, 0.5, 0.9075], ["Al", "2c", 0.5, 0, 0.1887], ["Al", "2c", 0.5, 0, 0.3915], ["Al", "2c", 0.5, 0, 0.5993], ["Al", "2c", 0.5, 0, 0.8037], ["Si", "1b", 0.5, 0.5, 0.0827]], "relaxed_in": "r²SCAN", "starting_structure": "a calculated one, made by putting other elements into a structure from the Materials Project or the Crystallography Open Database and relaxing it with the learned potential PET-OMat"}, "values": {"sites": {"Sr": {"Vzz_1e21_V_per_m2": 5.25, "asymmetry": 0.0, "isotope": "87Sr", "quadrupole_coupling_size_MHz": 38.8, "highest_NQR_line_MHz": 6.46}, "Au1": {"Vzz_1e21_V_per_m2": 8.16, "asymmetry": 0.0, "Vzz_axis": "along c", "isotope": "197Au", "quadrupole_coupling_size_MHz": 108, "highest_NQR_line_MHz": 54.0}, "Au2": {"Vzz_1e21_V_per_m2": 9.88, "asymmetry": 0.0, "Vzz_axis": "along c", "isotope": "197Au", "quadrupole_coupling_size_MHz": 131, "highest_NQR_line_MHz": 65.4}, "Au3": {"Vzz_1e21_V_per_m2": -5.97, "asymmetry": 0.0, "Vzz_axis": "along c", "isotope": "197Au", "quadrupole_coupling_size_MHz": 79.0, "highest_NQR_line_MHz": 39.5}, "Au4": {"Vzz_1e21_V_per_m2": -12.8, "asymmetry": 0.0, "Vzz_axis": "along c (towards a neighbouring Si)", "isotope": "197Au", "quadrupole_coupling_size_MHz": 169, "highest_NQR_line_MHz": 84.7}, "Al1": {"Vzz_1e21_V_per_m2": 2.15, "asymmetry": 0.31, "isotope": "27Al", "quadrupole_coupling_size_MHz": 7.63, "highest_NQR_line_MHz": 2.25}, "Al2": {"Vzz_1e21_V_per_m2": -0.14, "asymmetry": 0.42, "isotope": "27Al", "quadrupole_coupling_size_MHz": 0.48, "highest_NQR_line_MHz": 0.14}, "Al3": {"Vzz_1e21_V_per_m2": 0.31, "asymmetry": 0.18, "isotope": "27Al", "quadrupole_coupling_size_MHz": 1.08, "highest_NQR_line_MHz": 0.323}, "Al4": {"Vzz_1e21_V_per_m2": 1.13, "asymmetry": 0.29, "isotope": "27Al", "quadrupole_coupling_size_MHz": 3.99, "highest_NQR_line_MHz": 1.18}, "Si": {"Vzz_1e21_V_per_m2": -0.92, "asymmetry": 0.0}}}, "ground_state": {"method": "r²SCAN", "program": "dft", "energy_above_hull_meV_per_atom": 13, "magnetic_order": "none"}, "notes_on_the_results": {"notes": ["At Au1, a coarser mesh of k-points changes the gradient by 8%.", "By Löwdin's projections in the DFT code, Au1's d orbitals hold 9.48 electrons, and dxy + dx²−y² − (dxz + dyz)/2 − dz² is −0.01, with z along the axis of Vzz; Au2's d orbitals hold 9.49 electrons, and dxy + dx²−y² − (dxz + dyz)/2 − dz² is −0.02, with z along the axis of Vzz; Au4's d orbitals hold 9.56 electrons, and dxy + dx²−y² − (dxz + dyz)/2 − dz² is +0.03, with z along the axis of Vzz. These counts move charge from anions to cations, so they compare only between sites with like neighbours, and to about 0.03 electron. A positive imbalance makes Vzz more positive, but uneven p orbitals, which aren't counted, often outweigh it.", "The gradient at Au1, Au2, Au3 and Au4 is less sure than the known error says. Those of linear gold(I) were 11 to 38% too small, and those of square-planar gold(III) up to 1.9 mm/s off, most of all where the measured one is near zero.", "At Sr, Al1, Al2, Al3, Al4 and Si, a coarser mesh of k-points may change the gradient by up to a quarter, or by 0.04 × 10²¹ V/m² where it is small.", "The remaining notes are on the crystal's structure and ground state.", "The crystal lies 13 meV per atom above another structure of this formula, one built by analogy with a form of SmAu₄Al₈Si, in space group I4/mmm."]}, "run_times": {"this_property": ["r²SCAN single point with electric field gradients (14 atoms, 726 k-points): 1.8 min on 4 vCPUs (Intel Xeon).", "r²SCAN single point with electric field gradients on a coarser k-mesh as a check (14 atoms, 324 k-points): 94 s on 4 vCPUs (Intel Xeon).", "r²SCAN single point (14 atoms, 324 k-points): 32 s on 4 vCPUs (AMD EPYC).", "Together these used 16 vCPU-minutes."]}}